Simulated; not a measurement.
{"formula": "Ge", "crystal": "Ge", "space_group": "Fd-3m", "property": "how much a point defect lowers the lattice thermal conductivity", "of": {"defect": "Co on Ge's site", "site": "8a (0.125, 0.125, 0.125)", "charge": -1, "unpaired_electrons": 2, "masses_amu": {"Co": 58.9, "Ge": 72.6}, "1e20_per_cm3_as_percent_of_the_atoms": 0.23}, "method": {"programs": "VASP 6.6.1, with our own scripts for the relaxations and force constants", "steps": ["The defect's spin and starting structure were taken from a separate search of ours in VASP, among several structures. By that search's energies in r²SCAN, set against HSE06's band edges, this is its stable charge for Fermi levels from 0.22 to 0.57 eV above the valence-band top, in a gap of 0.76 eV.", "The aim was to relax it in r²SCAN in supercells of 64 and 216 sites, and in HSE06 and PBEsol in 64, in a uniform background charge, and to take its force constants from moving the nearby atoms by ±0.02 Å, for its scattering of phonons. The runs have a cutoff of 420 eV and one k-point, away from Γ, but for r²SCAN's relaxation in the small supercell, which has 4 symmetric ones."], "sites_in_the_supercells": {"small": 64, "large": 216}}, "no_result": "Relaxed in r²SCAN, in the small supercell with 4 symmetric k-points, its highest filled level lies only 0.04 eV below the lowest empty one of that spin. Its vibrations would then mix those levels, which force constants don't describe.", "structure": {"host": {"cell_in_Å": {"r²SCAN": {"a": 5.68}, "HSE06": {"a": 5.675}, "PBEsol": {"a": 5.701}}, "sites_in_r²SCAN": [["Ge", "8a", 0.125, 0.125, 0.125]], "origin_choice": 2, "starting_structure": "a measured one from the Crystallography Open Database"}}, "notes": ["VASP prints its BRMIX warning once in a charged cell's first, rough run, since that starts from neutral atoms' density. That one is harmless."], "run_times": ["r²SCAN relaxation in VASP (64 atoms): 1,025 s on 32 vCPUs (AMD EPYC)."]}